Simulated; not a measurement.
{"formula": "Cu2AlBSe4", "space_group": "I-4", "property": "point defect", "of": {"defect": "Cu on Al's site"}, "method": {"name": "HSE06 supercell at one k-point, with the atoms held where r²SCAN left them after a search in PBEsol, and corrected for its size", "program": "VASP 6.6.1, with our DFT code for the band gap and the permittivities, and pydefect 0.10.1 for the correction"}, "notes": ["VASP then ran HSE06 on five of the defect's structures and on the perfect cell, with the atoms held. Those are the states that were stable in r²SCAN or might become so, with any other spin that lay lowest in PBEsol but that neither of the two could hold, and the hybrid hasn't tested any other charge. The valence-band top is the perfect cell's highest level, moved by r²SCAN's step from its k-point to the true top, and the gap of 2.6 eV is HSE06's by our DFT code.", "Each charge's spin was chosen at a k-point that splits degenerate levels, and in PBEsol unless another came close there, so a higher one may be the true one. Only the nearest neighbours are listed, so longer bonds may be left out.", "The remaining notes are on the crystal's structure and ground state.", "r²SCAN puts Cu's and Ag's filled d levels too high, so such a compound's gap is typically 0.6 to 1.1 eV too narrow, and can close."], "caution": "Some of these results are doubtful; see the notes after them.", "values": {"host_band_gap_eV": 2.64, "stable_charges": [0, -1, -2], "transition_levels": [{"charges": "0/-1", "above_valence_band_eV": 0.45, "below_conduction_band_eV": 2.19}, {"charges": "-1/-2", "above_valence_band_eV": 1.19, "below_conduction_band_eV": 1.45}]}, "structure": {"cell": {"a": 5.424, "c": 10.442}, "sites": [["Cu", "2a", 0, 0, 0], ["Cu", "2c", 0, 0.5, 0.25], ["Al", "2b", 0, 0, 0.5], ["B", "2d", 0, 0.5, 0.75], ["Se", "8g", 0.222, 0.2754, 0.8645]], "relaxed_in": "r²SCAN", "starting_structure": "a calculated one from the Open Quantum Materials Database"}, "ground_state": {"method": "r²SCAN", "program": "our DFT code", "energy_above_hull_meV_per_atom": 35, "magnetic_order": "none"}, "notes_on_the_results": {"notes": ["Charges from +2 to −4 were calculated, in a supercell of 48 atoms whose images lie 10.0 Å apart. There, at one mean-value k-point, away from Γ, VASP relaxed 24 defect structures with PBEsol, and then, with r²SCAN, the best at each charge that the defect held. A relaxation stops, often at its first step in the second functional, once it is predicted to gain under 4 meV more in the first or 8 meV in the second, and that gain is counted. One that runs out of steps may have up to 50 meV left. The size correction (after Kumagai and Oba) uses a static permittivity of 9.5.", "A carrier is widely spread in the hybrid. In so small a cell its exchange with itself and the size correction then make its level too deep, so that isn't settled.", "A charge of +1 isn't counted, since its last carriers are probably the band's own, which only so small a cell holds near the defect.", "As the Fermi level rises through the gap, the defect's charge seems to go from +1 to 0, then −1, then −2. (+1/0) isn't settled, and came out 0.01 eV above the valence-band top and 2.63 eV below the conduction-band bottom. (0/−1) lies 0.45 eV above the valence-band top and 2.19 eV below the conduction-band bottom. (−1/−2) lies 1.19 eV above the valence-band top and 1.45 eV below the conduction-band bottom.", "Counting from the valence-band top, the study from r²SCAN's energies, in the same gap, has (0/−1) at 0.84 eV; (−1/−2) at 1.46 eV.", "At a charge of −2, it has 4 Se at 2.39 Å, where Al had 4 Se at 2.40 Å. At a charge of −1, with one unpaired electron and 51% of the atoms' spin on one Cu and two Se, it has 4 Se at 2.37 to 2.40 Å, where Al had 4 Se at 2.40 Å. At a charge of 0, with two unpaired electrons and 45% of the atoms' spin on one Cu and four Se, it has 4 Se at 2.38 to 2.41 Å, where Al had 4 Se at 2.40 Å. At a charge of +1, with three unpaired electrons and 51% of the atoms' spin on four Cu and four Se, it has 4 Se at 2.40 Å, where Al had 4 Se at 2.40 Å.", "At a charge of +1 a carrier has a wide orbital, which in so small a cell gains up to 0.14 eV too much by exchange with itself, so it may be bound that much less.", "At a charge of −4 at least one starting structure didn't settle, or rearranged the whole cell, and is left out. Where Cu has a partly filled d or f shell, its levels are less sure, since its structures and spins come from semilocal functionals, and a hybrid too can misplace such a shell.", "In r²SCAN another spin lay about as low at a charge of 0. The hybrid may not have been run with that spin, so such a charge may be more stable than it seems here.", "HSE06 often makes so wide a gap too narrow, by a few tenths of an eV or, in the widest, by over 2 eV, so levels may lie further from one edge or both than is given, and one just inside the true gap may be missed."], "on_the_method": {"known_error": "This sort of defect wasn't checked systematically, but donors' levels deeper than 0.1 eV were 0.3 eV from measured ones on average, and anion vacancies' 0.5 eV."}}, "run_times": {"this_property": ["Our DFT code, r²SCAN single point (8 atoms, 75 k-points): 7 s on 4 vCPUs (AMD EPYC).", "Our DFT code, HSE06 single point with band energies (8 atoms, 75 k-points, bands at 3 k-points): 53 s on 16 vCPUs (AMD EPYC).", "Our DFT code, r²SCAN single point with band energies (8 atoms, 128 k-points, bands at 4 k-points): 8 s on 4 vCPUs (AMD EPYC).", "Our DFT code, r²SCAN DFPT Γ-point phonons, permittivity and Born charges with their ground state (8 atoms, 5×5×5 k-mesh, further k-points of its own for the field's response): 35 s on 16 vCPUs (AMD EPYC).", "pydefect, finite-size charge corrections, 34 runs: 1 to 4 s each on 4 vCPUs (AMD EPYC), summing to 70 s.", "Its runs, timed or not, include those on the perfect crystal, and the semilocal search for the defect's structures."]}}